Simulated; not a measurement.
{"formula": "Sc2Rh2GaAl3", "space_group": "Cm", "property": "plasma frequency and Fermi velocity", "method": {"name": "r²SCAN", "program": "The DFT code and BoltzTraP2 26.3.1", "known_error": "In our tests on 28 metals, its plasma frequencies missed the measured ones by 13% in the median and were mostly too high, most of all in the magnets Fe and FeSn, at 1.7 and 2.6 times the measured."}, "notes": ["BoltzTraP2 interpolated the bands from 3333 irreducible k-points. The sums over the Fermi surface are at 300 K, without spin–orbit coupling. The plasma frequency is Drude's, unscreened. All electrons are taken to have one mean free path λ, which isn't calculated. Correlations that make electrons heavier are left out."], "structure": {"cell": {"a": 9.492, "b": 4.145, "c": 6.86, "beta": 90.31}, "sites": [["Sc", "2a", 0, 0, 0], ["Sc", "2a", 0.142, 0, 0.5053], ["Rh", "2a", 0.2777, 0, 0.0007], ["Rh", "2a", 0.8602, 0, 0.5033], ["Ga", "2a", 0.4351, 0, 0.7025], ["Al", "2a", 0.4241, 0, 0.3074], ["Al", "2a", 0.7148, 0, 0.2008], ["Al", "2a", 0.7139, 0, 0.8061]], "relaxed_in": "r²SCAN", "starting_structure": "a calculated one from the Open Quantum Materials Database"}, "values": {"plasma_frequency_eV": 4.49, "rms_fermi_velocity_1e5_m_per_s": 4.71, "resistivity_times_mean_free_path_1e-16_ohm_m2": 12.1, "lowest_plasma_frequency_eV": 4.28, "highest_plasma_frequency_eV": 4.79, "resistivity_times_mean_free_path_along_best_axis_1e-16_ohm_m2": 11.0, "resistivity_times_mean_free_path_along_worst_axis_1e-16_ohm_m2": 13.0}, "ground_state": {"method": "r²SCAN", "program": "dft", "energy_above_hull_meV_per_atom": 74, "magnetic_order": "none"}, "notes_on_the_results": {"notes": ["The plasma frequency is 4.79 eV along b, 4.40 at 25° from [10−1] and 4.28 at 7° from [101], with a root mean square of 4.49. On their own k-mesh, these sums have 0.59 states per eV and atom at the Fermi level.", "The resistivity times λ is 11.0 × 10⁻¹⁶ Ω m² along b, 12.4 at 26° from [10−1] and 13.0 at 8° from [101], with a harmonic mean of 12.1."]}, "run_times": {"this_property": ["r²SCAN single point with band energies, 8 runs (8 atoms, 360 k-points): from 11 s (bands at 164 k-points) to 44 s (bands at 1,667 k-points) on 16 vCPUs (AMD EPYC), summing to 3.0 min.", "BoltzTraP2, band interpolation and Boltzmann transport, 3 runs (8 atoms, 6 bands): from 4 s (164 irreducible k-points) to 8 s (1,101 irreducible k-points) on 4 vCPUs (Intel Xeon), summing to 17 s.", "BoltzTraP2, band interpolation and Boltzmann transport (8 atoms, 6 bands, 3,333 irreducible k-points): 75 s on 32 vCPUs (AMD EPYC).", "Together these used 89 vCPU-minutes."]}}